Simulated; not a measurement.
{"formula": "AgNO3", "space_group": "R3c", "property": "point defect", "of": {"defect": "Cd on Ag's site"}, "method": {"name": "HSE06 supercell at one k-point, with the atoms held where r²SCAN left them after a search in PBEsol, and corrected for its size", "program": "VASP 6.6.1, with our DFT code for the band gap and the permittivities, and pydefect 0.10.1 for the correction"}, "notes": ["Charges from +1 to −1 were calculated, in a supercell of 60 atoms whose images lie 9.6 Å apart. There, at one mean-value k-point, away from Γ, VASP relaxed ten defect structures with PBEsol, and then, with r²SCAN, the best at each charge that the defect held. A relaxation stops, often at its first step in the second functional, once it is predicted to gain under 4 meV more in the first or 8 meV in the second, and that gain is counted. One that runs out of steps may have up to 50 meV left. The size correction (after Kumagai and Oba) uses a static permittivity of 7.4 to 7.5 by axis.", "Only the nearest neighbours are listed, so longer bonds may be left out.", "The remaining notes are on the crystal's structure and ground state.", "r²SCAN puts Cu's and Ag's filled d levels too high, so such a compound's gap is typically 0.8 to 1.5 eV too narrow, and can close."], "caution": "Some of these results are doubtful; see the notes after them.", "structure": {"cell": {"a": 5.155, "c": 16.388}, "sites": [["Ag", "6a", 0, 0, 0], ["N", "6a", 0, 0, 0.2246], ["O", "18b", 0.1263, 0.3981, 0.3907]], "relaxed_in": "r²SCAN", "starting_structure": "a calculated one from the Materials Project"}, "values": {"host_band_gap_eV": 3.58, "stable_charges": [1, 0], "further_charges_may_be_stable": true, "transition_levels": [{"charges": "+1/0", "above_valence_band_eV": null, "below_conduction_band_eV": null}]}, "ground_state": {"method": "r²SCAN", "program": "our DFT code", "energy_above_hull_meV_per_atom": 0, "magnetic_order": "none"}, "notes_on_the_results": {"notes": ["VASP then ran HSE06 on two of the defect's structures and on the perfect cell, with the atoms held. Those are the states that were stable in r²SCAN or might become so, and the hybrid hasn't tested any other charge. The valence-band top is the perfect cell's highest level, moved by r²SCAN's step from its k-point to the true top, and the gap of 3.6 eV is HSE06's by our DFT code.", "As the Fermi level rises through the gap, the defect's charge goes from +1 to 0. (+1/0) isn't settled: at a charge of 0, the study in r²SCAN, with self-interaction taken out, traps its electron, and the hybrid binds it less than that study does, and by under 0.6 eV if at all, on a structure from that study. It isn't known whether the defect can turn negative.", "Counting from the valence-band top, the study from r²SCAN's energies, in the same gap, has (+1/0) at 2.66 eV. That study's energy at a charge of 0 isn't plain r²SCAN's, whose self-interaction tends to spread a carrier. The trapped electron's energy is taken from its orbital, as calculated in the same structure without that carrier. Not all of that study's levels are settled.", "At a charge of +1, it has 6 O at 2.30 to 2.37 Å, where Ag had 6 O at 2.41 to 2.55 Å.", "With self-interaction taken out, the study in r²SCAN traps an electron 0.92 eV from the conduction-band bottom, at a charge of 0. Methods can differ by half an eV or more on such a carrier, even on one structure.", "At a charge of −1 the extra electrons spread widely from each of the search's usual starting structures that settled in PBEsol, whose conduction band lies too low. So four distorted starting structures were relaxed again at a k-point where that band lies 0.15 eV higher. None gave a settled structure with those electrons localised in the gap. A DX centre isn't ruled out.", "These further numbers aren't settled. A state at a charge of 0 isn't counted, since a carrier is bound less than in r²SCAN with its self-interaction taken out. If it is counted, then by HSE06's own states, at +1 and 0, (+1/0) lies 0.48 eV below the conduction-band bottom.", "No starting structure put a second electron into the first one's distortion, so a state with two may lie lower than any here, which would deepen its level or add one.", "HSE06 often makes so wide a gap too narrow, by a few tenths of an eV or, in the widest, by over 2 eV, so levels may lie further from one edge or both than is given, and one just inside the true gap may be missed.", "Another form of this crystal is 4 meV per atom lower, so this one may be unstable to a distortion that this supercell can't hold."], "on_the_method": {"known_error": "Twenty donors' levels were 0.13 eV from measured ones on average, but the eight deeper than 0.1 eV were 0.3 off and the worst 1.2."}}, "run_times": {"this_property": ["Our DFT code, r²SCAN single point (10 atoms, 108 k-points): 4 s on 4 vCPUs (AMD EPYC).", "Our DFT code, HSE06 single point with band energies (10 atoms, 108 k-points, bands at 1 k-point): 16 s on 16 vCPUs (AMD EPYC).", "Our DFT code, r²SCAN single point with band energies (10 atoms, 196 k-points, bands at 4 k-points): 11 s on 4 vCPUs (Intel Xeon).", "Our DFT code, r²SCAN DFPT Γ-point phonons, permittivity and Born charges with their ground state (10 atoms, 128 k-points, further k-points of its own for the field's response): 27 s on 4 vCPUs (AMD EPYC 9R45).", "pydefect, finite-size charge corrections, 16 runs: 1 to 3 s each on 4 vCPUs, summing to 42 s.", "Its runs, timed or not, include those on the perfect crystal, and the semilocal search for the defect's structures."]}}